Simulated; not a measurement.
{"formula": "Li3V5O10", "space_group": "P-1", "property": "Bader charges", "method": {"name": "r²SCAN+U (U = 1 eV on V), with Bader's analysis of the density", "program": "our DFT code", "known_error": "In our tests on over 100 crystals, our DFT code's and VASP's mean charges of an element differed by 0.01 e in the median, and by about 0.3 e at most, in perchlorates, where our DFT code's match a calculation with all the electrons."}, "notes": ["Sites are numbered by element in the order of the structure's list, and are given only where an element's atoms differ by 0.05 e or more.", "A Bader charge is not an oxidation state: in a salt it's usually smaller, and in an alloy it also counts how the atoms share the space.", "Our own script averages the atoms' charges, and gives any maximum of the density on a bond between two like atoms of a non-metal or metalloid to those atoms.", "The remaining notes are on the crystal's structure and ground state.", "In our tests on oxides, the gap in r²SCAN with a U missed measured ones by 0.5 eV on average, and was about as often too wide as too narrow.", "r²SCAN+U can choose the wrong magnetic order, or give one to a crystal that really has none."], "values": {"mean_charges_e": {"Li": 0.91, "V": 2.02, "O": -1.28}, "charges_of_unlike_sites_e": {"V1": 1.95, "V2": 2.15, "V3": 1.93, "O1": -1.21, "O2": -1.27, "O3": -1.28, "O4": -1.33, "O5": -1.31}, "mean_basin_volumes_Å3": {"Li": 3.0, "V": 7.6, "O": 13.4}}, "structure": {"cell": {"a": 5.047, "b": 5.075, "c": 7.776, "alpha": 74.41, "beta": 73.25, "gamma": 76.88}, "sites": [["Li", "1a", 0, 0, 0], ["Li", "2i", 0.4746, 0.6912, 0.1135], ["V", "1h", 0.5, 0.5, 0.5], ["V", "2i", 0.0219, 0.3796, 0.1865], ["V", "2i", 0.0427, 0.194, 0.5964], ["O", "2i", 0.1884, 0.0419, 0.172], ["O", "2i", 0.2115, 0.6073, 0.9809], ["O", "2i", 0.2188, 0.8251, 0.5555], ["O", "2i", 0.2259, 0.4584, 0.3559], ["O", "2i", 0.2598, 0.3003, 0.7291]], "relaxed_in": "r²SCAN+U (U = 1 eV on V)", "starting_structure": "a calculated one from the Materials Project"}, "ground_state": {"method": "r²SCAN+U", "program": "our DFT code", "energy_above_hull_meV_per_atom": 57, "magnetic_order": "antiferromagnetic"}, "run_times": {"this_property": ["Our DFT code, r²SCAN+U single point with Bader charges (36 atoms, 144 k-points, spin-polarised): 4.2 min on 16 vCPUs (Intel Xeon)."]}}